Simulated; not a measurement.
{"formula": "Ga5As3Se3", "space_group": "Pmm2", "property": "point defect", "of": {"defect": "C on As's site", "site": ["As", "1c", 0.5, 0, 0.2541]}, "method": {"name": "HSE06 supercell at one k-point, with the atoms held where r²SCAN+rVV10 left them after a search in PBEsol, and corrected for its size", "program": "VASP 6.6.1, with our DFT code for the band gap and the permittivities, and pydefect 0.10.1 for the correction"}, "notes": ["Only the nearest neighbours are listed, so longer bonds may be left out.", "A shallow level's depth isn't the hybrid's own, since the model takes its mass and permittivity from the study in r²SCAN."], "caution": "Some of these results are doubtful; see the notes after them.", "structure": {"cell": {"a": 3.932, "b": 11.768, "c": 5.62}, "sites": [["Ga", "1a", 0, 0, 0], ["Ga", "2g", 0, 0.3419, 0.0079], ["Ga", "2h", 0.5, 0.1695, 0.5033], ["As", "1c", 0.5, 0, 0.2541], ["As", "2g", 0, 0.1718, 0.7573], ["Se", "1b", 0, 0.5, 0.7553], ["Se", "2h", 0.5, 0.3454, 0.2768]], "relaxed_in": "r²SCAN+rVV10", "starting_structure": "a calculated one, made by putting other elements into a structure from the Materials Project or the Crystallography Open Database and relaxing it with the learned potential PET-OMat"}, "values": {"host_band_gap_eV": 1.47, "stable_charges": [0, -1], "transition_levels": [{"charges": "0/-1", "above_valence_band_eV": 0.08, "below_conduction_band_eV": 1.39, "kind": "shallow acceptor"}]}, "ground_state": {"method": "r²SCAN+rVV10", "program": "our DFT code", "energy_above_hull_meV_per_atom": 7, "magnetic_order": "none"}, "notes_on_the_results": {"notes": ["Charges from +1 to −1 were calculated, in a supercell of 55 atoms whose images lie 9.7 Å apart. There, at one mean-value k-point, away from Γ, VASP relaxed nine defect structures with PBEsol, and then, with r²SCAN+rVV10, the best at each charge that the defect held. A relaxation stops, often at its first step in the second functional, once it is predicted to gain under 4 meV more in the first or 8 meV in the second, and that gain is counted. One that runs out of steps may have up to 50 meV left. The size correction (after Kumagai and Oba) uses a static permittivity of 11.1 to 12.8 by axis. Of two sites it is on the one that is lowest at a charge of −1, by 0.08 eV in PBEsol. Its other charges were started only there, and on another site its levels may differ.", "VASP then ran HSE06 on two of the defect's structures and on the perfect cell, with the atoms held. Those are the states that were stable in r²SCAN or might become so, and the hybrid hasn't tested any other charge. The valence-band top is the perfect cell's highest level, moved by r²SCAN's step from its k-point to the true top, and the gap of 1.5 eV is HSE06's by our DFT code.", "As the Fermi level rises through the gap, the defect's charge goes from 0 to −1. (0/−1) is shallow: no deeper state of its hole was found, and a hydrogen-like model with a calculated band mass of 0.79 free-electron masses binds it by roughly 0.079 eV. No positive state was found to be stable in the gap.", "Counting from the valence-band top, the study from r²SCAN+rVV10's energies, in the same gap, has (0/−1) shallow, about 0.079 eV from the valence-band top by a hydrogen-like model.", "At a charge of −1, it has 4 Ga at 2.02 Å, where As had 4 Ga at 2.43 Å.", "In HSE06 some of the charge is in a band at a charge of 0, so that state is left out.", "These further numbers aren't settled. A state at a charge of 0 isn't counted, since some of the charge is in a band. If it is counted, then by HSE06's own states, at 0 and −1, (0/−1) lies 0.15 eV above the valence-band top. The energy of so spread a hole depends on the cell. At its one k-point, the perfect crystal's highest filled level lies 0.09 eV below the valence-band top, and the hole gains up to 0.10 eV by exchange with itself.", "The remaining notes are on the crystal's structure and ground state.", "At its size, the gap in r²SCAN+rVV10 is typically 20 to 40% too narrow, by our tests, and can be under half the real one."], "on_the_method": {"known_error": "Only two deep acceptors' levels were checked, which were 0.06 and 0.13 eV deeper than measured."}}, "run_times": {"this_property": ["Our DFT code, r²SCAN single point, 2 runs (11 atoms): 19 s (32 k-points) and 36 s (140 k-points) on 4 vCPUs (AMD EPYC).", "Our DFT code, r²SCAN single point with band energies (11 atoms, 100 k-points, bands at 118 k-points): 21 s on 16 vCPUs (AMD EPYC).", "Our DFT code, r²SCAN single point with band energies (11 atoms, 100 k-points, bands at 26 k-points): 25 s on 4 vCPUs (AMD EPYC).", "Our DFT code, HSE06 single point with band energies (11 atoms, 64 k-points, bands at 1 k-point): 3.2 min on 16 vCPUs (Intel Xeon).", "Our DFT code, r²SCAN single point with band energies (11 atoms, 72 k-points, bands at 4 k-points): 24 s on 4 vCPUs (Intel Xeon).", "Our DFT code, r²SCAN DFPT Γ-point phonons, permittivity and Born charges with their ground state (11 atoms, 100 k-points, further k-points of its own for the field's response): 3.0 min on 16 vCPUs (Intel Xeon).", "pydefect, finite-size charge corrections, 9 runs: 1 to 2 s each on 4 vCPUs, summing to 17 s.", "Its runs, timed or not, include those on the perfect crystal, and the semilocal search for the defect's structures."]}}